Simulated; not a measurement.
{"formula": "CaMg(HAsO4)2·2H2O", "space_group": "P-1", "property": "electric field gradients and quadrupole couplings", "method": {"name": "r²SCAN+rVV10", "program": "dft", "known_error": "In our tests on 74 crystals, 83 quadrupole couplings of various elements lay typically 10% from the measured ones, and within 25% four times in five, though small ones can be far off."}, "notes": ["The gradients are for atoms at rest. Vzz is the tensor's principal value of largest size. A coupling is the size of eQVzz/h, for the isotope's tabulated quadrupole moment Q (Stone, IAEA, INDC(NDS)-0833, 2021). A site's number counts its element's sites in the structure's order.", "Our tests had no ²H. Where water or a CH₃, NH₃ or NH₄ group turns, a measured coupling is an average, and can be far smaller.", "The remaining notes are on the crystal's structure and ground state.", "The gap in r²SCAN+rVV10 is typically 20 to 30% too narrow, by our tests."], "caution": "Some of these results are doubtful; see the notes after them.", "values": {"sites": {"Ca": {"Vzz_1e21_V_per_m2": 2.59, "asymmetry": 0.86, "isotope": "43Ca", "quadrupole_coupling_size_MHz": 2.56, "highest_NQR_line_MHz": 0.505}, "Mg": {"Vzz_1e21_V_per_m2": 1.01, "asymmetry": 0.44, "isotope": "25Mg", "quadrupole_coupling_size_MHz": 4.87, "highest_NQR_line_MHz": 1.41}, "H1": {"Vzz_1e21_V_per_m2": 3.75, "asymmetry": 0.13, "isotope": "2H", "quadrupole_coupling_size_MHz": 0.259, "highest_NQR_line_MHz": 0.203}, "H2": {"Vzz_1e21_V_per_m2": 3.91, "asymmetry": 0.12, "isotope": "2H", "quadrupole_coupling_size_MHz": 0.27, "highest_NQR_line_MHz": 0.211}, "H3": {"Vzz_1e21_V_per_m2": 2.33, "asymmetry": 0.16, "isotope": "2H", "quadrupole_coupling_size_MHz": 0.161, "highest_NQR_line_MHz": 0.127}, "H4": {"Vzz_1e21_V_per_m2": 2.55, "asymmetry": 0.1, "isotope": "2H", "quadrupole_coupling_size_MHz": 0.176, "highest_NQR_line_MHz": 0.137}, "H5": {"Vzz_1e21_V_per_m2": 3.49, "asymmetry": 0.1, "isotope": "2H", "quadrupole_coupling_size_MHz": 0.241, "highest_NQR_line_MHz": 0.187}, "H6": {"Vzz_1e21_V_per_m2": 3.56, "asymmetry": 0.11, "isotope": "2H", "quadrupole_coupling_size_MHz": 0.246, "highest_NQR_line_MHz": 0.191}, "As1": {"Vzz_1e21_V_per_m2": 8.64, "asymmetry": 0.3, "Vzz_axis": "towards a neighbouring O", "isotope": "75As", "quadrupole_coupling_size_MHz": 65.0, "highest_NQR_line_MHz": 33.0}, "As2": {"Vzz_1e21_V_per_m2": 9.74, "asymmetry": 0.11, "Vzz_axis": "towards a neighbouring O", "isotope": "75As", "quadrupole_coupling_size_MHz": 73.2, "highest_NQR_line_MHz": 36.7}, "O1": {"Vzz_1e21_V_per_m2": 13.1, "asymmetry": 0.18, "isotope": "17O", "quadrupole_coupling_size_MHz": 8.11, "highest_NQR_line_MHz": 2.42}, "O2": {"Vzz_1e21_V_per_m2": -14.5, "asymmetry": 0.76, "isotope": "17O", "quadrupole_coupling_size_MHz": 8.97, "highest_NQR_line_MHz": 2.47}, "O3": {"Vzz_1e21_V_per_m2": 12.9, "asymmetry": 0.21, "isotope": "17O", "quadrupole_coupling_size_MHz": 8.02, "highest_NQR_line_MHz": 2.38}, "O4": {"Vzz_1e21_V_per_m2": 12.7, "asymmetry": 0.08, "isotope": "17O", "quadrupole_coupling_size_MHz": 7.88, "highest_NQR_line_MHz": 2.36}, "O5": {"Vzz_1e21_V_per_m2": 11.8, "asymmetry": 0.94, "isotope": "17O", "quadrupole_coupling_size_MHz": 7.32, "highest_NQR_line_MHz": 1.96}, "O6": {"Vzz_1e21_V_per_m2": 13.7, "asymmetry": 0.25, "isotope": "17O", "quadrupole_coupling_size_MHz": 8.48, "highest_NQR_line_MHz": 2.51}, "O7": {"Vzz_1e21_V_per_m2": 13.2, "asymmetry": 0.17, "isotope": "17O", "quadrupole_coupling_size_MHz": 8.18, "highest_NQR_line_MHz": 2.44}, "O8": {"Vzz_1e21_V_per_m2": -11.8, "asymmetry": 0.88, "isotope": "17O", "quadrupole_coupling_size_MHz": 7.29, "highest_NQR_line_MHz": 1.97}, "O9": {"Vzz_1e21_V_per_m2": 12.7, "asymmetry": 0.11, "isotope": "17O", "quadrupole_coupling_size_MHz": 7.85, "highest_NQR_line_MHz": 2.35}, "O10": {"Vzz_1e21_V_per_m2": -12.9, "asymmetry": 0.89, "isotope": "17O", "quadrupole_coupling_size_MHz": 7.99, "highest_NQR_line_MHz": 2.15}}}, "structure": {"cell": {"a": 6.837, "b": 7.458, "c": 8.326, "alpha": 83.91, "beta": 82.8, "gamma": 82.06}, "sites": [["Ca", "2i", 0.133, 0.3924, 0.1701], ["Mg", "2i", 0.341, 0.6487, 0.4218], ["H", "2i", 0.149, 0.0995, 0.9435], ["H", "2i", 0.2166, 0.0117, 0.107], ["H", "2i", 0.2419, 0.9661, 0.6815], ["H", "2i", 0.2908, 0.0059, 0.3432], ["H", "2i", 0.4276, 0.718, 0.046], ["H", "2i", 0.499, 0.0828, 0.7333], ["As", "2i", 0.1642, 0.2701, 0.575], ["As", "2i", 0.3672, 0.6291, 0.8099], ["O", "2i", 0.0597, 0.6287, 0.3546], ["O", "2i", 0.135, 0.1157, 0.059], ["O", "2i", 0.162, 0.1864, 0.3975], ["O", "2i", 0.1805, 0.524, 0.9065], ["O", "2i", 0.2307, 0.0923, 0.7199], ["O", "2i", 0.3064, 0.7618, 0.6436], ["O", "2i", 0.3438, 0.405, 0.5663], ["O", "2i", 0.3622, 0.8955, 0.2921], ["O", "2i", 0.421, 0.516, 0.2112], ["O", "2i", 0.4258, 0.7825, 0.9368]], "relaxed_in": "r²SCAN+rVV10", "starting_structure": "a calculated one from the Open Quantum Materials Database"}, "ground_state": {"method": "r²SCAN+rVV10", "program": "dft", "energy_above_hull_meV_per_atom": 14, "magnetic_order": "none"}, "notes_on_the_results": {"notes": ["By Löwdin's projections, As1's p orbital along the axis of Vzz holds 0.67 electrons, and the two across it 0.66 each on average; As2's p orbital along the axis of Vzz holds 0.66 electrons, and the two across it 0.67 each on average. These counts move charge from anions to cations, so they compare only between sites with like neighbours, and to about 0.03 electron. In our tests an imbalance of under 0.2 electron followed the gradient poorly.", "Where the asymmetry is near 1, Vzz's sign and axis say little."]}, "run_times": {"this_property": ["r²SCAN+rVV10 single point with electric field gradients (40 atoms, 108 k-points): 44 s on 16 vCPUs (Intel Xeon).", "r²SCAN+rVV10 single point (40 atoms, 108 k-points): 58 s on 16 vCPUs (Intel Xeon).", "Together these used 27 vCPU-minutes."]}}